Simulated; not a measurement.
{"formula": "Bi2CoSbO8", "space_group": "Cmmm", "property": "Mössbauer parameters", "of": {"nucleus": "121Sb"}, "method": {"name": "r²SCAN", "program": "dft", "known_error": "In our tests its isomer shifts missed 16 measured ones by 0.5 mm/s on average, and its quadrupole couplings missed 83 measured ones of various elements, three of them Sb's, by 10% in the median."}, "notes": ["The parameters are for atoms at rest. Velocities are for the γ ray of 37.13 keV. They are calculated without the U, on the structure and in the magnetic order that r²SCAN+U gave. The coupling is eQVzz, for the ground level's tabulated quadrupole moment Q of −543 mb (Stone, IAEA, INDC(NDS)-0833, 2021).", "The hyperfine field rests on the calculated magnetic order, leaves out its orbital and dipolar parts, and isn't given as a value. At Sb in Pd₂MnSb it was 15% too large (Phys. Rev. C 13, OSTI 7362589).", "The isomer shift is against InSb, from the density at the nucleus by a straight line that is fitted to the measured shifts of 16 sites. In our tests that line put InSb itself at +0.47 mm/s, and not at zero. How well it ranks similar crystals hasn't been tested.", "Spin–orbit coupling is left out, which can move the gradients at and beside Bi and Sb. In our tests it moved some heavy elements' by next to nothing, and Bi's in Bi₂Se₃ by over half.", "The gradients are those of the magnetic state, whose order, uneven filling of the orbitals or slight distortion can give a site a gradient or an asymmetry that the structure's symmetry forbids.", "The remaining notes are on the crystal's structure and ground state.", "r²SCAN+U can choose the wrong magnetic order, or give one to a crystal that really has none."], "caution": "The crystal's structure or ground state is in some doubt; see the notes after the results.", "structure": {"cell": {"a": 6.785, "b": 6.803, "c": 6.682}, "sites": [["Bi", "4k", 0, 0, 0.2446], ["Co", "2b", 0.5, 0, 0], ["Sb", "2c", 0.5, 0, 0.5], ["O", "4g", 0.205, 0, 0], ["O", "4h", 0.2042, 0, 0.5], ["O", "8n", 0, 0.3157, 0.2668]], "relaxed_in": "r²SCAN+U (U = 2.3 eV on Co)", "starting_structure": "a calculated one from the Alexandria database"}, "values": {"sites": {"Sb": {"isomer_shift_mm_per_s": 7.06, "quadrupole_coupling_mm_per_s": 2.77, "Vzz_1e21_V_per_m2": -6.32, "asymmetry": 0.23, "Vzz_axis": "along c", "contact_hyperfine_field_T": null}}}, "ground_state": {"method": "r²SCAN+U", "program": "dft", "energy_above_hull_meV_per_atom": 90, "magnetic_order": "antiferromagnetic", "kind_of_order_is_decided_in_this_method": false}, "notes_on_the_results": {"notes": ["At Sb the calculation gives a contact hyperfine field of zero.", "By Löwdin's projections, Sb's valence shell holds 1.04 s and 1.76 p electrons, of which the p orbital along the axis of Vzz holds 0.58 electrons, and the two across it 0.59 each on average. These counts move charge from anions to cations, so they compare only between sites with like neighbours, and to about 0.03 electron. In our tests an imbalance of under 0.2 electron followed the gradient poorly. In a few test crystals an s electron was worth about −19 mm/s of shift, and a p electron +1.", "The remaining notes are on the crystal's structure and ground state.", "The magnetic order is undecided, since the lowest states are too close to rank with confidence.", "The electrons with a U may settle in several states, and this is the lowest that a search found in this cell.", "The crystal comes out as a metal with its U, which suits insulators: a U favours moments, and an order of charges or orbitals that would open a gap can be missed."]}, "run_times": {"this_property": ["r²SCAN single point (24 atoms, 32 k-points, spin-polarised): 31 s on 4 vCPUs (AMD EPYC).", "r²SCAN single point, 2 runs (24 atoms, 300 k-points, spin-polarised): 64 to 66 s each on 16 vCPUs (AMD EPYC).", "r²SCAN single point with electric field gradients, 2 runs (24 atoms, spin-polarised): 50 s (300 k-points) and 82 s (588 k-points) on 16 vCPUs (AMD EPYC).", "Together these used 72 vCPU-minutes."]}}